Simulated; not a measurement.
{"formula": "BaMg2Zn9", "space_group": "R-3m", "property": "electric field gradients and quadrupole couplings", "method": {"name": "r²SCAN", "program": "dft", "known_error": "In our tests on 74 crystals, 83 quadrupole couplings of various elements lay typically 10% from the measured ones, and within 25% four times in five, though small ones can be far off."}, "caution": "Some of these results are doubtful; see the notes after them.", "structure": {"cell": {"a": 5.409, "c": 25.207}, "sites": [["Ba", "3a", 0, 0, 0], ["Mg", "6c", 0, 0, 0.1442], ["Zn", "3b", 0, 0, 0.5], ["Zn", "6c", 0, 0, 0.3343], ["Zn", "18h", 0.1628, 0.8372, 0.2462]], "relaxed_in": "r²SCAN", "starting_structure": "a calculated one from the Alexandria database"}, "values": {"sites": null}, "ground_state": {"method": "r²SCAN", "program": "dft", "energy_above_hull_meV_per_atom": 57, "magnetic_order": "none"}, "notes_on_the_results": {"notes": ["The gradients are for atoms at rest. Vzz is the tensor's principal value of largest size, in 10²¹ V/m², and η its asymmetry. C_Q is the size of eQVzz/h, for ⁶⁷Zn, which has spin 5/2 and Q = +122 mb (Stone, IAEA, INDC(NDS)-0833, 2021). A site's number counts its element's sites in the structure's order. None is given as a value, since a gradient at Zn didn't settle.", "At Zn1, Vzz = −3.44 along c and η = 0, so ⁶⁷Zn has C_Q = 10.1 MHz and its highest NQR line at 3.04 MHz.", "At Zn2, Vzz = −2.86 along c and η = 0, so ⁶⁷Zn has C_Q = 8.45 MHz and its highest NQR line at 2.53 MHz.", "The gradient at Zn3 didn't settle, since its Vzz of about −0.59 changes by 0.29 on a coarser mesh of k-points.", "Vzz at other sites: Ba +3.30, Mg −0.04. Vzz at Mg is unsure, since it changes much with the k-points.", "At another element's site that isn't called unsure, a coarser mesh of k-points may change the gradient by up to a quarter, or by 0.04 × 10²¹ V/m² where it is small."]}, "run_times": {"this_property": ["r²SCAN single point with electric field gradients (12 atoms, 864 k-points): 11 s on 16 vCPUs (AMD EPYC).", "r²SCAN single point with electric field gradients (12 atoms, 500 k-points): 21 s on 4 vCPUs (AMD EPYC).", "Together these used 4.3 vCPU-minutes."]}}